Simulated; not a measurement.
{"formula": "Ca2NpO5", "space_group": "C2/c", "property": "magnetic ground state among collinear orders", "method": {"name": "r²SCAN", "program": "dft", "known_error": "On compounds of Ce, Yb and the actinides in our tests, it told rightly whether a magnet has a net moment or is an antiferromagnet in 29 of 41, and gave moments to 30 of 43 that have no magnetic order."}, "notes": ["The moments are spins alone, and a site's is that within a sphere whose radius is about 0.4 of its atom's shortest bond.", "A label such as O1 counts that element's sites, in the structure's order.", "The values with spin–orbit coupling rest on a further run, with no atom moved and the spins started along c. All the others leave it out. A small change in an actinide's spin doesn't show that the coupling matters little.", "A partly filled 5f shell has several states in r²SCAN, and a calculation can end in one that is up to 0.1 eV per atom above the lowest, with another gap and another ranking of the magnetic orders.", "The moments on neptunium are the spins alone, without the orbital moment, which opposes the spin and is usually as large or larger. The real moments on neptunium, and their order, may be quite different, or they may vanish.", "r²SCAN puts the filled 5f levels of neptunium too high and the empty ones too low, so the real gap may be much wider than r²SCAN's, as it was by 1.5 to 2 eV in our tests of three dioxides.", "With spin–orbit coupling a gap in r²SCAN is usually too narrow, so it needn't be nearer the real one than the gap without."], "caution": "Some of these results are doubtful; see the notes after them.", "structure": {"cell": {"a": 11.9, "b": 5.603, "c": 7.922, "beta": 114.46}, "sites": [["Ca", "8f", 0.1375, 0.4996, 0.2563], ["Np", "4a", 0, 0, 0], ["O", "4e", 0, 0.1843, 0.25], ["O", "8f", 0.072, 0.3088, 0.9604], ["O", "8f", 0.1667, 0.1393, 0.6436]], "relaxed_in": "r²SCAN", "starting_structure": "a calculated one from the Alexandria database"}, "values": {"magnetic_order": "ferromagnetic", "kind_of_order_is_decided_in_this_method": false, "net_moment_μB_per_formula_unit": 1.0, "magnetisation_T": 0.097, "site_moments_μB": {"Np": 0.98, "O1": -0.05, "O2": -0.05, "O3": -0.05}, "with_spin_orbit": {"sizes_of_spin_moments_μB": {"Np": 0.9}, "net_spin_moment_μB_per_formula_unit": 0.94}, "without_it_on_the_same_k_points": {"sizes_of_spin_moments_μB": {"Np": 0.98}, "net_spin_moment_μB_per_formula_unit": 1.0}, "list_of_orders": [{"order": "spins opposed in all of the Np–Np pairs at 3.96 Å, none at 5.60 Å, none at 6.28 Å and all at 6.58 Å", "energy_meV_per_magnetic_atom": -0.2}, {"order": "spins opposed in all of the Np–Np pairs at 3.96 Å, none at 5.60 Å, all at 6.28 Å and none at 6.58 Å", "energy_meV_per_magnetic_atom": -0.1}, {"order": "spins opposed in half of the Np–Np pairs at 3.96 Å, none at 5.60 Å, half at 6.28 Å and none at 6.58 Å", "energy_meV_per_magnetic_atom": 0.0}, {"order": "parallel spins", "energy_meV_per_magnetic_atom": 0}]}, "ground_state": {"method": "r²SCAN", "program": "dft", "energy_above_hull_meV_per_atom": 13}, "notes_on_the_results": {"notes": ["By their coarse meshes of k-points, the list's energies can be several meV off.", "The lowest orders that were compared lie within 1 meV per magnetic atom of each other, so in this method the crystal would order only below about 10 K, if at all, unless other pairs of spins couple more strongly.", "The crystal lies 13 meV per atom above another structure of this formula, one built by analogy in space group P2_1/c.", "The magnetic order is undecided, since the lowest states are too close to rank with confidence. One of them has opposed spins and no net moment, and the values are for another.", "No state is clearly lower than this one, of those found from nine collinear starts. The list's distances and energies, per Np, are from rougher runs with fewer k-points, on the structure relaxed from parallel spins. With the two compared states relaxed and with the full k-points, the lowest of them lies 0.1 meV per Np below this state, which is too little to count. The gap depends on the order: in r²SCAN and on the same k-points, another state, with opposed spins and no net moment, has a gap that is 0.11 eV wider. The list leaves out further states, from 0.0 up."]}}